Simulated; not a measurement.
{"formula": "Y3ZnIn3Ge2", "space_group": "P-62m", "property": "relaxed structure and formation energy", "method": {"name": "r²SCAN", "program": "dft", "known_error": "On alloys and other crystals with few anions or none in our tests, it missed measured formation enthalpies by 0.05 eV per atom and volumes by 1.5% on average. Its competing phases and elements may have used any of our builds. Put on one zero, their energies agreed within 0.13 meV per atom in nine of ten, but about one magnetic run in fifty ended in another state."}, "notes": ["A learned potential took the relaxation's first steps, and DFT finished it. No distortion of lower symmetry was looked for, except any that an order of spins or orbitals brings, so the crystal may be unstable against one.", "The hull is built from a list of measured and predicted phases of these elements, in the same method. Most of those were relaxed by a learned potential and then loosely by DFT, which in a few left the potential's cell as it was.", "In our tests the cohesive energies of 22 transition metals missed by 0.4 eV per atom on average, and a compound carries its elements' errors in proportion.", "The states at the Fermi level are averaged over about 0.1 eV.", "Our list of phases has no other structure of this formula, so none was compared."], "values": {"formation_energy_eV_per_atom": -0.632, "energy_above_hull_meV_per_atom": 79, "cohesive_energy_eV_per_atom": 3.83, "band_gap_eV": 0.0, "states_at_fermi_level_per_eV_per_atom": 0.36, "unenhanced_sommerfeld_coefficient_mJ_per_K2_per_mol_of_atoms": 0.84, "density_g_per_cm3": 6.75, "volume_Å3_per_atom": 22.45, "magnetic_order": "none", "dimensions_of_bonding": 3, "is_polar": false, "nearest_neighbours_Å": {"Zn–In": 2.8, "In–Ge": 2.85, "Y–Zn": 2.98}, "neighbours": {"Y": "1 Zn at 2.98 Å, 4 Ge at 3.10 Å and 6 In (4 at 3.35 and 2 at 3.36 Å)", "Zn": "6 In at 2.80 Å and 3 Y at 2.98 Å", "In": "2 Zn at 2.80 Å, 2 Ge at 2.85 Å, 2 In at 3.21 Å and 6 Y (4 at 3.35 and 2 at 3.36 Å)", "Ge": "3 In at 2.85 Å and 6 Y at 3.10 Å"}, "shortest_distances_of_other_pairs_Å": {"Y–Y": 3.94}, "lowest_mixture_of_other_formulas": [{"formula": "YIn3", "space_group": "Pm-3m", "share_of_atoms": 0.444, "formation_energy_eV_per_atom": -0.528, "structure_is_from": "the Materials Project"}, {"formula": "YZnGe", "space_group": "P6_3/mmc", "share_of_atoms": 0.333, "formation_energy_eV_per_atom": -0.776, "structure_is_from": "the Materials Project"}, {"formula": "YGe", "space_group": "Cmcm", "share_of_atoms": 0.222, "formation_energy_eV_per_atom": -0.977, "structure_is_from": "the Materials Project"}], "energy_above_that_mixture_meV_per_atom": 79}, "structure": {"cell": {"a": 7.448, "c": 4.205}, "sites": [["Y", "3f", 0.3996, 0, 0], ["Zn", "1a", 0, 0, 0], ["In", "3g", 0.7509, 0, 0.5], ["Ge", "2d", "1/3", "2/3", 0.5]], "relaxed_in": "r²SCAN", "before_relaxation": {"source": "a calculated one from the Alexandria database", "space_group": "P-62m", "cell": {"a": 7.504, "c": 4.219}, "sites": [["Y", "3f", 0.3991, 0, 0], ["Zn", "1a", 0, 0, 0], ["In", "3g", 0.7487, 0, 0.5], ["Ge", "2d", "1/3", "2/3", 0.5]]}}, "notes_on_the_results": {"notes": ["The formation energy is relative to hcp Y (ferromagnetic in r²SCAN, unlike the real metal; the moments lower that metal by about 40 meV per Y atom), hcp Zn, tetragonal In and diamond Ge.", "No lower state came from starting with parallel or opposed spins."]}, "run_times": {"relaxation_and_ground_state": ["The learned potential PET-MAD, first guess at the structure, which DFT may not use (9 atoms): 17 s on 4 vCPUs (AMD EPYC).", "r²SCAN single point, 10 runs (9 atoms): from 5 s (225 k-points, light settings) to 32 s (225 k-points, spin-polarised, light settings) on 4 vCPUs, summing to 2.7 min.", "r²SCAN single point, 4 runs (18 atoms, spin-polarised, light settings): from 12 s (5×5×5 k-mesh) to 18 s (180 k-points) on 16 vCPUs (AMD EPYC), summing to 59 s.", "r²SCAN relaxation (9 atoms, 225 k-points, 4 steps): 15 s on 4 vCPUs (AMD EPYC).", "r²SCAN single point with band energies (9 atoms, 270 k-points, bands at 120 k-points): 7 s on 16 vCPUs (AMD EPYC).", "Together these used 30 vCPU-minutes."]}}